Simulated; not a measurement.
{"formula": "ScP3O9", "space_group": "Cc", "property": "lattice thermal conductivity", "of": {"temperature_K": 600}, "method": {"name": "the phonons' Boltzmann equation with three-phonon, four-phonon and isotope scattering, and wave-like tunnelling between branches, on forces from r²SCAN", "program": "The DFT code, phono3py 4.13 and FourPhonon 1.3, with our own scripts for the force constants", "known_error": "In our tests near 300 K, some in PBEsol, crystals that were too anharmonic for this method or had imaginary modes came out at 0.3 to 4 times the measured value."}, "notes": ["The crystal is taken as perfectly ordered, and any mixing of its elements on one kind of site, as in a solid solution, would usually lower the conductivity, and greatly if their masses differ widely.", "An element's sites are numbered in the order in which the structure lists them.", "Wavevectors q are in the reciprocal axes of the conventional cell.", "The remaining notes are on the crystal's structure and ground state.", "The gap in r²SCAN is typically 20 to 30% too narrow, by our tests."], "caution": "Some of these results are doubtful; see the notes after them.", "structure": {"cell": {"a": 13.619, "b": 6.569, "c": 9.718, "beta": 127.13}, "sites": [["Sc", "4a", 0, 0.2358, 0], ["P", "4a", 0.1439, 0.1044, 0.829], ["P", "4a", 0.2417, 0.4329, 0.7285], ["P", "4a", 0.3543, 0.0851, 0.6691], ["O", "4a", 0.0397, 0.1228, 0.8393], ["O", "4a", 0.1285, 0.0444, 0.2018], ["O", "4a", 0.1536, 0.4182, 0.0952], ["O", "4a", 0.1709, 0.323, 0.7908], ["O", "4a", 0.2599, 0.2615, 0.6295], ["O", "4a", 0.2692, 0.067, 0.0145], ["O", "4a", 0.3621, 0.4905, 0.3824], ["O", "4a", 0.3974, 0.0217, 0.3318], ["O", "4a", 0.4488, 0.1678, 0.653]], "relaxed_in": "r²SCAN", "starting_structure": "a calculated one from the Materials Cloud three-dimensional crystals database, as copied in the data set Massive Atomic Diversity"}, "values": {"conductivity_W_per_m_K": null}, "ground_state": {"method": "r²SCAN", "program": "dft", "energy_above_hull_meV_per_atom": 8, "magnetic_order": "none"}, "notes_on_the_results": {"notes": ["The conductivity isn't settled, since the calculation gives its phonons a mean width of 8.4% of their frequencies, which is too wide for the method, whose limit is 8%. That width may be the method's error, since the crystal has stiff bonds, with phonons up to 1331 cm⁻¹, and where such bonds swing, as in a molecular ion, this method can overstate four-phonon scattering. Without four-phonon scattering, whose calculated rates are unsure once they are so high, the mean width would be 3.9%. The fitted force constants give no imaginary phonon.", "The solution itself came to 1.30 W/(m K), as a mean over directions. That and the figures below may be far off, and count as no values. In our tests, crystals that were too anharmonic mostly came out at 0.4 to 0.9 times their measured conductivities, but CuI at 4 times. The force constants were fitted to the forces in 142 randomly displaced supercells, with Born charges found by perturbation theory with r²SCAN.", "By direction, the solution came to 1.29 W/(m K) along a, 1.30 along b and 1.43 along c, and its principal values are 1.19, 1.30 and 1.43. The lowest lies 5° from the normal to b and c.", "The heat capacity is 2.61 MJ/(m³ K). In displacements as large as classical thermal motion's, the cubic forces are 18% of the harmonic ones. The strongest bonds set that figure, which says little of a loosely held atom. Over all the modes, most of which carry little heat, the phonons' widths are on average 8.4% of their frequencies, and would be 3.9% without four-phonon scattering. Four-phonon collisions make 45% of the scattering of those that carry the heat.", "Half of the heat is carried by phonons below 61 cm⁻¹, and nine tenths below 510, in a spectrum that reaches 1331 and whose widest gap runs from 781 to 953. Half is carried by free paths of over 1.3 nm, in modes that hold 0.84% of the heat capacity. Half is carried by phonons that are faster than 2.5 km/s, and half by those that live longer than 0.64 ps. These medians follow whichever modes still carry the heat, so more scattering can raise them.", "By frequency, in steps of 100 cm⁻¹ from zero, the shares of the heat are 59, 12, 7, 6, 5, 3, 1 and 2%, with 5% above 800. By branch, counted from the lowest at each wavevector, the first 6 carry 21, 18, 16, 2, 1 and 1%, and the other 72 together 41%.", "These are the 8 modes with the largest shares of the heat on this mesh of 210 wavevectors, each with its number of equivalent wavevectors, its frequency, speed and lifetime, and their joint share: branch 3 at q = (0, 0, 1/5), ×2, 43 cm⁻¹, 4.6 km/s, 6.4 ps, 7.2%; branch 2 at q = (0, 1/7, 0), ×2, 33 cm⁻¹, 4.3 km/s, 6.0 ps, 4.7%; branch 1 at q = (1/3, 1/7, 0), ×4, 38 cm⁻¹, 2.7 km/s, 5.5 ps, 3.4%; branch 1 at q = (0, 1/7, 1/5), ×4, 33 cm⁻¹, 2.6 km/s, 5.4 ps, 3.2%; branch 1 at q = (0, 1/7, 0), ×2, 27 cm⁻¹, 3.7 km/s, 5.1 ps, 3.0%; branch 2 at q = (0, 0, 1/5), ×2, 32 cm⁻¹, 3.6 km/s, 4.1 ps, 2.9%; branch 2 at q = (0, 1/7, 1/5), ×4, 44 cm⁻¹, 3.6 km/s, 2.3 ps, 2.6%; branch 3 at q = (0, 1/7, 0), ×2, 44 cm⁻¹, 5.5 km/s, 1.8 ps, 2.3%. The modes nearest Γ also stand for the longer waves that the mesh misses, so their shares, and those of the lowest frequencies, depend on the mesh. The four-phonon rates are sampled at random, so the lifetime and share of a mode that is scattered mostly that way can be far off.", "It would be 42% higher without four-phonon scattering, the same with one isotope of each element, and the same by relaxation times. Tunnelling between modes gives 68% of it, or 0.89 W/(m K), which is left out of the shares of the heat above. Our own correction for the longest sound waves, which phono3py's mesh samples poorly, gives 5% of the conductivity. In grains of 100 nm, whose walls scatter every phonon, it is 1.27 W/(m K), or 98% as much. That includes 0.89 W/(m K) of tunnelling, which was calculated again with the walls' scattering added to the modes' widths. Of the heat in those grains, tunnelling aside, half is carried below 74 cm⁻¹ and nine tenths below 532, and the lowest three branches carry 51%. With tunnelling, the conductivity within such a grain is 1.27 W/(m K) along a, 1.26 along b and 1.39 along c. Tunnelling isn't calculated again for the mean values without four-phonon scattering and with one isotope of each element, but is held at 0.89 W/(m K).", "By the fitted force constants, the lowest optical mode at Γ is 75 cm⁻¹, with 82% of its kinetic energy on O (24% on O6 and 18% on O1) and 12% on P; and the lowest mode of the waves that double the cell, at q = (1, 0, 1/2), is 54 cm⁻¹, with 71% of its kinetic energy on O (15% on O6 and 12% on O7), 17% on P and 12% on Sc. A mode can be low because its atoms are heavy, so these shares needn't show which atom is held most loosely.", "At 600 K its phonons are strongly damped. Heat then also shifts their frequencies, which is left out, and can change the value by a third or more. The widths and the four-phonon share may be too high, and the conductivity too low, since the crystal has stiff bonds, with phonons up to 1331 cm⁻¹, and where such bonds swing, as in a molecular ion, this method can overstate four-phonon scattering.", "A separate calculation of its harmonic spectrum, by frozen waves, found no imaginary mode at its own wavevectors.", "The remaining notes are on the crystal's structure and ground state.", "The crystal lies 8 meV per atom above another structure of this formula, one from the Materials Project in space group I-43d."]}, "run_times": {"this_property": ["Drawing of randomly displaced supercells: 7 s on 4 vCPUs (Intel Xeon).", "r²SCAN single point, 138 runs: from 5 s (104 atoms, 2 k-points) to 29 s (130 atoms, 6 k-points) on 16 vCPUs (AMD EPYC), summing to 27 min.", "r²SCAN single point, 8 runs (78 atoms, 2 k-points): 15 to 20 s each on 4 vCPUs (AMD EPYC), summing to 2.4 min.", "r²SCAN DFPT permittivity and Born charges with their ground state (26 atoms, 36 k-points, further k-points of its own for the field's response): 16 s on 16 vCPUs (AMD EPYC).", "phono3py and FourPhonon, phonon Boltzmann transport with three-phonon scattering and randomly sampled four-phonon processes, after a fit of force constants to given forces (26 atoms, 210 three-phonon q-points): 24 min on 16 vCPUs (AMD EPYC).", "Together these used 14 vCPU-hours."]}}